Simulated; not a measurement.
{"formula": "In2Mo3O12", "space_group": "Pbcn", "property": "infrared spectrum", "method": {"name": "r²SCAN, from the harmonic vibrations at Γ and the Born charges", "program": "dft", "known_error": "In our tests of r²SCAN on 200 measured infrared and Raman lines of 41 crystals, half of the frequencies were within 1.6% and nine in ten within 7%, soft ones worst, but no intensity was compared with a measurement."}, "notes": ["By symmetry, the optical modes are 25Ag + 26B1g + 25B2g + 26B3g, seen in Raman spectra alone; 25B1u + 24B2u + 25B3u, seen in infrared spectra alone; and 25Au, seen in neither.", "Only a few kinds of bond are examined in naming a mode's motion, so it may also stretch others.", "The lines are at their harmonic, transverse frequencies, and a negative one is imaginary. Stability away from Γ wasn't calculated. Intensities are areas, averaged over directions and for a mole of the formula as it's written. A relative one has the largest as 100, and is null where symmetry forbids the line. Brackets give the direction of the field that is absorbed. Only the main shares of the kinetic energy are given.", "The remaining notes are on the crystal's structure and ground state.", "In a wide-gap oxide of Ti, V, Nb, Ta, Mo or W, the gap in r²SCAN is typically 0 to 15% below the measured edge of absorption, by our tests."], "caution": "Some of these results are doubtful; see the notes after them.", "structure": {"cell": {"a": 13.344, "b": 9.674, "c": 9.767}, "sites": [["In", "8d", 0.1193, 0.2492, 0.0373], ["Mo", "4c", 0, 0.9751, 0.25], ["Mo", "8d", 0.1456, 0.3998, 0.3789], ["O", "8d", 0.028, 0.3271, 0.4162], ["O", "8d", 0.0564, 0.1285, 0.8763], ["O", "8d", 0.0926, 0.0811, 0.1754], ["O", "8d", 0.141, 0.4198, 0.9033], ["O", "8d", 0.1755, 0.3666, 0.206], ["O", "8d", 0.2363, 0.3264, 0.4879]], "relaxed_in": "r²SCAN", "starting_structure": "a calculated one from the Materials Cloud three-dimensional crystals database, as copied in the data set Massive Atomic Diversity"}, "values": {"infrared_active_lines": 74, "strongest_line_cm-1": 871, "its_intensity_km_per_mol": 2902, "total_intensity_km_per_mol": 13280, "highest_polar_longitudinal_frequency_cm-1": 1009, "lines": [{"frequency_cm-1": -9, "symmetry": "B1g", "relative_intensity": null, "raman_active": true, "kinetic_energy": "O 91%", "motion": "turns MoO₄ groups"}, {"frequency_cm-1": 39, "symmetry": "B3g", "relative_intensity": null, "raman_active": true, "kinetic_energy": "O 54%, Mo 27%, In 19%"}, {"frequency_cm-1": 43, "symmetry": "Au", "relative_intensity": null, "raman_active": false, "kinetic_energy": "In 36%, O 35%, Mo 28%"}, {"frequency_cm-1": 46, "symmetry": "Ag", "relative_intensity": null, "raman_active": true, "kinetic_energy": "O 55%, Mo 34%", "motion": "shifts MoO₄ groups"}, {"frequency_cm-1": 47, "symmetry": "B3u (∥ a)", "relative_intensity": 0, "raman_active": false, "kinetic_energy": "In 41%, Mo 34%, O 25%", "motion": "shifts MoO₄ groups"}, {"frequency_cm-1": 51, "symmetry": "B3g", "relative_intensity": null, "raman_active": true, "kinetic_energy": "O 65%, Mo 18%, In 17%", "motion": "turns MoO₄ groups"}, {"frequency_cm-1": 52, "symmetry": "B1g", "relative_intensity": null, "raman_active": true, "kinetic_energy": "O 46%, Mo 34%, In 20%"}, {"frequency_cm-1": 53, "symmetry": "Au", "relative_intensity": null, "raman_active": false, "kinetic_energy": "In 39%, Mo 33%, O 28%"}, {"frequency_cm-1": 56, "symmetry": "B1u (∥ c)", "relative_intensity": 0, "raman_active": false, "kinetic_energy": "O 41%, Mo 39%, In 20%", "motion": "shifts MoO₄ groups"}, {"frequency_cm-1": 59, "symmetry": "B2g", "relative_intensity": null, "raman_active": true, "kinetic_energy": "O 57%, Mo 33%", "motion": "shifts MoO₄ groups"}, {"frequency_cm-1": 61, "symmetry": "B3g", "relative_intensity": null, "raman_active": true, "kinetic_energy": "O 67%, In 28%", "motion": "turns MoO₄ groups"}, {"frequency_cm-1": 62, "symmetry": "B1u (∥ c)", "relative_intensity": 0, "raman_active": false, "kinetic_energy": "Mo 41%, O 38%, In 20%", "motion": "shifts MoO₄ groups"}, {"frequency_cm-1": 64, "symmetry": "B1g", "relative_intensity": null, "raman_active": true, "kinetic_energy": "O 84%", "motion": "turns MoO₄ groups"}, {"frequency_cm-1": 68, "symmetry": "B2g", "relative_intensity": null, "raman_active": true, "kinetic_energy": "O 70%, In 18%", "motion": "turns MoO₄ groups"}, {"frequency_cm-1": 73, "symmetry": "B3g", "relative_intensity": null, "raman_active": true, "kinetic_energy": "O 46%, Mo 44%", "motion": "shifts MoO₄ groups"}, {"frequency_cm-1": 75, "symmetry": "B3u (∥ a)", "relative_intensity": 0, "raman_active": false, "kinetic_energy": "O 56%, Mo 44%", "motion": "shifts MoO₄ groups"}, {"frequency_cm-1": 75, "symmetry": "Ag", "relative_intensity": null, "raman_active": true, "kinetic_energy": "In 42%, O 34%, Mo 25%"}, {"frequency_cm-1": 77, "symmetry": "B2u (∥ b)", "relative_intensity": 0, "raman_active": false, "kinetic_energy": "O 65%, Mo 19%, In 16%", "motion": "turns MoO₄ groups"}, {"frequency_cm-1": 79, "symmetry": "B3u (∥ a)", "relative_intensity": 0, "raman_active": false, "kinetic_energy": "O 77%, Mo 22%", "motion": "turns MoO₄ groups"}, {"frequency_cm-1": 80, "symmetry": "B1g", "relative_intensity": null, "raman_active": true, "kinetic_energy": "O 40%, Mo 39%, In 21%", "motion": "shifts MoO₄ groups"}, {"frequency_cm-1": 81, "symmetry": "B2g", "relative_intensity": null, "raman_active": true, "kinetic_energy": "O 64%, In 27%"}, {"frequency_cm-1": 83, "symmetry": "Ag", "relative_intensity": null, "raman_active": true, "kinetic_energy": "O 64%, Mo 24%"}, {"frequency_cm-1": 84, "symmetry": "B3g", "relative_intensity": null, "raman_active": true, "kinetic_energy": "Mo 46%, O 44%", "motion": "shifts MoO₄ groups"}, {"frequency_cm-1": 87, "symmetry": "B1u (∥ c)", "relative_intensity": 0, "raman_active": false, "kinetic_energy": "O 60%, Mo 36%", "motion": "shifts MoO₄ groups"}, {"frequency_cm-1": 87, "symmetry": "B3u (∥ a)", "relative_intensity": 0, "raman_active": false, "kinetic_energy": "O 64%, Mo 19%, In 17%"}, {"frequency_cm-1": 90, "symmetry": "Ag", "relative_intensity": null, "raman_active": true, "kinetic_energy": "In 43%, O 31%, Mo 26%"}, {"frequency_cm-1": 93, "symmetry": "B1g", "relative_intensity": null, "raman_active": true, "kinetic_energy": "In 41%, Mo 37%, O 22%"}, {"frequency_cm-1": 96, "symmetry": "Au", "relative_intensity": null, "raman_active": false, "kinetic_energy": "O 78%", "motion": "turns MoO₄ groups"}, {"frequency_cm-1": 96, "symmetry": "B3g", "relative_intensity": null, "raman_active": true, "kinetic_energy": "O 38%, Mo 37%, In 25%"}, {"frequency_cm-1": 97, "symmetry": "B2u (∥ b)", "relative_intensity": 0, "raman_active": false, "kinetic_energy": "O 62%, Mo 38%", "motion": "shifts MoO₄ groups"}, {"frequency_cm-1": 99, "symmetry": "Au", "relative_intensity": null, "raman_active": false, "kinetic_energy": "Mo 56%, O 35%", "motion": "shifts MoO₄ groups"}, {"frequency_cm-1": 99, "symmetry": "B3u (∥ a)", "relative_intensity": 0, "raman_active": false, "kinetic_energy": "O 45%, Mo 41%", "motion": "shifts MoO₄ groups"}, {"frequency_cm-1": 100, "symmetry": "B2g", "relative_intensity": null, "raman_active": true, "kinetic_energy": "O 50%, Mo 41%", "motion": "shifts MoO₄ groups"}, {"frequency_cm-1": 104, "symmetry": "B1g", "relative_intensity": null, "raman_active": true, "kinetic_energy": "O 63%, Mo 26%"}, {"frequency_cm-1": 105, "symmetry": "B2u (∥ b)", "relative_intensity": 0, "raman_active": false, "kinetic_energy": "O 44%, Mo 33%, In 23%"}, {"frequency_cm-1": 107, "symmetry": "B2g", "relative_intensity": null, "raman_active": true, "kinetic_energy": "O 53%, Mo 42%", "motion": "shifts MoO₄ groups"}, {"frequency_cm-1": 108, "symmetry": "Au", "relative_intensity": null, "raman_active": false, "kinetic_energy": "O 58%, In 26%, Mo 16%"}, {"frequency_cm-1": 109, "symmetry": "Ag", "relative_intensity": null, "raman_active": true, "kinetic_energy": "O 49%, Mo 47%", "motion": "shifts MoO₄ groups"}, {"frequency_cm-1": 117, "symmetry": "B1u (∥ c)", "relative_intensity": 0, "raman_active": false, "kinetic_energy": "O 61%, Mo 31%", "motion": "shifts MoO₄ groups"}, {"frequency_cm-1": 121, "symmetry": "B2u (∥ b)", "relative_intensity": 2, "raman_active": false, "kinetic_energy": "O 69%, In 23%", "motion": "turns MoO₄ groups"}, {"frequency_cm-1": 122, "symmetry": "B1g", "relative_intensity": null, "raman_active": true, "kinetic_energy": "O 69%, Mo 24%"}, {"frequency_cm-1": 123, "symmetry": "Ag", "relative_intensity": null, "raman_active": true, "kinetic_energy": "O 73%", "motion": "turns MoO₄ groups"}, {"frequency_cm-1": 130, "symmetry": "B3g", "relative_intensity": null, "raman_active": true, "kinetic_energy": "O 73%, In 16%", "motion": "turns MoO₄ groups"}, {"frequency_cm-1": 130, "symmetry": "B2g", "relative_intensity": null, "raman_active": true, "kinetic_energy": "O 81%", "motion": "turns MoO₄ groups"}, {"frequency_cm-1": 132, "symmetry": "Au", "relative_intensity": null, "raman_active": false, "kinetic_energy": "O 79%, Mo 16%", "motion": "turns MoO₄ groups"}, {"frequency_cm-1": 138, "symmetry": "B1u (∥ c)", "relative_intensity": 0, "raman_active": false, "kinetic_energy": "O 82%", "motion": "turns MoO₄ groups"}, {"frequency_cm-1": 141, "symmetry": "B1u (∥ c)", "relative_intensity": 0, "raman_active": false, "kinetic_energy": "O 85%", "motion": "turns MoO₄ groups"}, {"frequency_cm-1": 145, "symmetry": "B3g", "relative_intensity": null, "raman_active": true, "kinetic_energy": "O 74%, Mo 24%", "motion": "turns MoO₄ groups"}, {"frequency_cm-1": 146, "symmetry": "B1g", "relative_intensity": null, "raman_active": true, "kinetic_energy": "Mo 53%, O 46%", "motion": "shifts MoO₄ groups"}, {"frequency_cm-1": 146, "symmetry": "B1u (∥ c)", "relative_intensity": 1, "raman_active": false, "kinetic_energy": "O 74%, Mo 16%", "motion": "turns MoO₄ groups"}, {"frequency_cm-1": 151, "symmetry": "B3u (∥ a)", "relative_intensity": 1, "raman_active": false, "kinetic_energy": "O 88%", "motion": "turns MoO₄ groups"}, {"frequency_cm-1": 151, "symmetry": "Au", "relative_intensity": null, "raman_active": false, "kinetic_energy": "O 78%, In 15%", "motion": "turns MoO₄ groups"}, {"frequency_cm-1": 155, "symmetry": "B3g", "relative_intensity": null, "raman_active": true, "kinetic_energy": "O 66%, In 20%", "motion": "turns MoO₄ groups"}, {"frequency_cm-1": 156, "symmetry": "Ag", "relative_intensity": null, "raman_active": true, "kinetic_energy": "O 88%", "motion": "turns MoO₄ groups"}, {"frequency_cm-1": 156, "symmetry": "B3u (∥ a)", "relative_intensity": 0, "raman_active": false, "kinetic_energy": "O 68%, Mo 16%, In 16%", "motion": "turns MoO₄ groups"}, {"frequency_cm-1": 159, "symmetry": "B2u (∥ b)", "relative_intensity": 0, "raman_active": false, "kinetic_energy": "O 63%, Mo 27%"}, {"frequency_cm-1": 161, "symmetry": "B3u (∥ a)", "relative_intensity": 0, "raman_active": false, "kinetic_energy": "O 72%", "motion": "turns MoO₄ groups"}, {"frequency_cm-1": 165, "symmetry": "B2g", "relative_intensity": null, "raman_active": true, "kinetic_energy": "In 55%, O 27%, Mo 18%"}, {"frequency_cm-1": 167, "symmetry": "B1g", "relative_intensity": null, "raman_active": true, "kinetic_energy": "In 56%, O 35%"}, {"frequency_cm-1": 169, "symmetry": "B2u (∥ b)", "relative_intensity": 1, "raman_active": false, "kinetic_energy": "O 68%, Mo 20%", "motion": "turns MoO₄ groups"}, {"frequency_cm-1": 170, "symmetry": "B1u (∥ c)", "relative_intensity": 0, "raman_active": false, "kinetic_energy": "O 46%, In 46%"}, {"frequency_cm-1": 177, "symmetry": "Ag", "relative_intensity": null, "raman_active": true, "kinetic_energy": "O 57%, In 29%"}, {"frequency_cm-1": 179, "symmetry": "B2u (∥ b)", "relative_intensity": 0, "raman_active": false, "kinetic_energy": "In 58%, O 33%"}, {"frequency_cm-1": 183, "symmetry": "B2g", "relative_intensity": null, "raman_active": true, "kinetic_energy": "Mo 42%, O 29%, In 29%", "motion": "shifts MoO₄ groups"}, {"frequency_cm-1": 184, "symmetry": "B3g", "relative_intensity": null, "raman_active": true, "kinetic_energy": "In 53%, O 44%"}, {"frequency_cm-1": 187, "symmetry": "B3u (∥ a)", "relative_intensity": 0, "raman_active": false, "kinetic_energy": "O 62%, In 28%"}, {"frequency_cm-1": 188, "symmetry": "B1u (∥ c)", "relative_intensity": 6, "raman_active": false, "kinetic_energy": "O 50%, Mo 27%, In 23%"}, {"frequency_cm-1": 190, "symmetry": "B1g", "relative_intensity": null, "raman_active": true, "kinetic_energy": "O 66%, In 24%"}, {"frequency_cm-1": 190, "symmetry": "B3u (∥ a)", "relative_intensity": 1, "raman_active": false, "kinetic_energy": "In 41%, O 40%, Mo 19%"}, {"frequency_cm-1": 194, "symmetry": "Au", "relative_intensity": null, "raman_active": false, "kinetic_energy": "In 44%, O 39%, Mo 17%"}, {"frequency_cm-1": 194, "symmetry": "B2g", "relative_intensity": null, "raman_active": true, "kinetic_energy": "O 60%, In 21%, Mo 19%"}, {"frequency_cm-1": 198, "symmetry": "Ag", "relative_intensity": null, "raman_active": true, "kinetic_energy": "In 47%, O 40%"}, {"frequency_cm-1": 204, "symmetry": "B2u (∥ b)", "relative_intensity": 5, "raman_active": false, "kinetic_energy": "O 50%, In 32%, Mo 18%"}, {"frequency_cm-1": 205, "symmetry": "B1u (∥ c)", "relative_intensity": 0, "raman_active": false, "kinetic_energy": "In 42%, O 37%, Mo 21%"}, {"frequency_cm-1": 206, "symmetry": "B2g", "relative_intensity": null, "raman_active": true, "kinetic_energy": "In 50%, O 40%"}, {"frequency_cm-1": 207, "symmetry": "B1g", "relative_intensity": null, "raman_active": true, "kinetic_energy": "O 62%, Mo 31%"}, {"frequency_cm-1": 211, "symmetry": "B1g", "relative_intensity": null, "raman_active": true, "kinetic_energy": "O 54%, In 44%"}, {"frequency_cm-1": 212, "symmetry": "Au", "relative_intensity": null, "raman_active": false, "kinetic_energy": "O 55%, In 27%, Mo 18%"}, {"frequency_cm-1": 215, "symmetry": "B3g", "relative_intensity": null, "raman_active": true, "kinetic_energy": "O 59%, Mo 34%"}, {"frequency_cm-1": 216, "symmetry": "B1u (∥ c)", "relative_intensity": 2, "raman_active": false, "kinetic_energy": "O 66%, In 32%"}, {"frequency_cm-1": 218, "symmetry": "B2u (∥ b)", "relative_intensity": 0, "raman_active": false, "kinetic_energy": "O 51%, In 41%"}, {"frequency_cm-1": 226, "symmetry": "B3g", "relative_intensity": null, "raman_active": true, "kinetic_energy": "O 48%, In 37%"}, {"frequency_cm-1": 228, "symmetry": "Ag", "relative_intensity": null, "raman_active": true, "kinetic_energy": "O 42%, In 38%, Mo 20%"}, {"frequency_cm-1": 229, "symmetry": "Au", "relative_intensity": null, "raman_active": false, "kinetic_energy": "In 43%, O 40%, Mo 17%"}, {"frequency_cm-1": 229, "symmetry": "B3u (∥ a)", "relative_intensity": 12, "raman_active": false, "kinetic_energy": "O 47%, In 42%"}, {"frequency_cm-1": 251, "symmetry": "Ag", "relative_intensity": null, "raman_active": true, "kinetic_energy": "O 58%, In 27%"}, {"frequency_cm-1": 253, "symmetry": "B3u (∥ a)", "relative_intensity": 0, "raman_active": false, "kinetic_energy": "O 65%, In 19%, Mo 17%"}, {"frequency_cm-1": 253, "symmetry": "Au", "relative_intensity": null, "raman_active": false, "kinetic_energy": "O 67%, In 20%"}, {"frequency_cm-1": 253, "symmetry": "B2g", "relative_intensity": null, "raman_active": true, "kinetic_energy": "O 56%, In 26%, Mo 18%"}, {"frequency_cm-1": 254, "symmetry": "B1u (∥ c)", "relative_intensity": 4, "raman_active": false, "kinetic_energy": "O 66%, In 20%"}, {"frequency_cm-1": 255, "symmetry": "B3g", "relative_intensity": null, "raman_active": true, "kinetic_energy": "O 49%, In 28%, Mo 23%"}, {"frequency_cm-1": 255, "symmetry": "B1g", "relative_intensity": null, "raman_active": true, "kinetic_energy": "O 48%, In 30%, Mo 22%"}, {"frequency_cm-1": 257, "symmetry": "B2u (∥ b)", "relative_intensity": 5, "raman_active": false, "kinetic_energy": "O 67%, In 20%"}, {"frequency_cm-1": 273, "symmetry": "Au", "relative_intensity": null, "raman_active": false, "kinetic_energy": "O 93%", "motion": "bends MoO₄ groups"}, {"frequency_cm-1": 277, "symmetry": "B2u (∥ b)", "relative_intensity": 2, "raman_active": false, "kinetic_energy": "O 96%", "motion": "bends MoO₄ groups"}, {"frequency_cm-1": 284, "symmetry": "B1u (∥ c)", "relative_intensity": 1, "raman_active": false, "kinetic_energy": "O 88%", "motion": "bends MoO₄ groups"}, {"frequency_cm-1": 285, "symmetry": "B3u (∥ a)", "relative_intensity": 0, "raman_active": false, "kinetic_energy": "O 81%, Mo 19%", "motion": "bends MoO₄ groups"}, {"frequency_cm-1": 292, "symmetry": "Ag", "relative_intensity": null, "raman_active": true, "kinetic_energy": "O 76%, Mo 21%", "motion": "bends MoO₄ groups"}, {"frequency_cm-1": 295, "symmetry": "B1g", "relative_intensity": null, "raman_active": true, "kinetic_energy": "O 80%, Mo 19%", "motion": "bends MoO₄ groups"}, {"frequency_cm-1": 295, "symmetry": "B3u (∥ a)", "relative_intensity": 0, "raman_active": false, "kinetic_energy": "O 78%, Mo 20%", "motion": "bends MoO₄ groups"}, {"frequency_cm-1": 296, "symmetry": "B1u (∥ c)", "relative_intensity": 0, "raman_active": false, "kinetic_energy": "O 74%, Mo 25%", "motion": "bends MoO₄ groups"}, {"frequency_cm-1": 296, "symmetry": "B3g", "relative_intensity": null, "raman_active": true, "kinetic_energy": "O 83%, Mo 15%", "motion": "bends MoO₄ groups"}, {"frequency_cm-1": 296, "symmetry": "B2u (∥ b)", "relative_intensity": 0, "raman_active": false, "kinetic_energy": "O 74%, Mo 25%", "motion": "bends MoO₄ groups"}, {"frequency_cm-1": 298, "symmetry": "Au", "relative_intensity": null, "raman_active": false, "kinetic_energy": "O 82%", "motion": "bends MoO₄ groups"}, {"frequency_cm-1": 299, "symmetry": "Ag", "relative_intensity": null, "raman_active": true, "kinetic_energy": "O 85%", "motion": "bends MoO₄ groups"}, {"frequency_cm-1": 303, "symmetry": "B2g", "relative_intensity": null, "raman_active": true, "kinetic_energy": "O 71%, Mo 24%", "motion": "bends MoO₄ groups"}, {"frequency_cm-1": 307, "symmetry": "B1u (∥ c)", "relative_intensity": 0, "raman_active": false, "kinetic_energy": "O 83%", "motion": "bends MoO₄ groups"}, {"frequency_cm-1": 308, "symmetry": "Au", "relative_intensity": null, "raman_active": false, "kinetic_energy": "O 84%", "motion": "bends MoO₄ groups"}, {"frequency_cm-1": 309, "symmetry": "B3g", "relative_intensity": null, "raman_active": true, "kinetic_energy": "O 76%, Mo 21%", "motion": "bends MoO₄ groups"}, {"frequency_cm-1": 310, "symmetry": "B2g", "relative_intensity": null, "raman_active": true, "kinetic_energy": "O 94%", "motion": "bends MoO₄ groups"}, {"frequency_cm-1": 311, "symmetry": "B3u (∥ a)", "relative_intensity": 0, "raman_active": false, "kinetic_energy": "O 80%, Mo 17%", "motion": "bends MoO₄ groups"}, {"frequency_cm-1": 314, "symmetry": "Ag", "relative_intensity": null, "raman_active": true, "kinetic_energy": "O 94%", "motion": "bends MoO₄ groups"}, {"frequency_cm-1": 315, "symmetry": "B2u (∥ b)", "relative_intensity": 3, "raman_active": false, "kinetic_energy": "O 81%", "motion": "bends MoO₄ groups"}, {"frequency_cm-1": 316, "symmetry": "B2g", "relative_intensity": null, "raman_active": true, "kinetic_energy": "O 96%", "motion": "bends MoO₄ groups"}, {"frequency_cm-1": 316, "symmetry": "B1g", "relative_intensity": null, "raman_active": true, "kinetic_energy": "O 85%", "motion": "bends MoO₄ groups"}, {"frequency_cm-1": 319, "symmetry": "B3g", "relative_intensity": null, "raman_active": true, "kinetic_energy": "O 79%, Mo 18%", "motion": "bends MoO₄ groups"}, {"frequency_cm-1": 321, "symmetry": "B1g", "relative_intensity": null, "raman_active": true, "kinetic_energy": "O 81%, Mo 17%", "motion": "bends MoO₄ groups"}, {"frequency_cm-1": 322, "symmetry": "B1u (∥ c)", "relative_intensity": 3, "raman_active": false, "kinetic_energy": "O 78%", "motion": "bends MoO₄ groups"}, {"frequency_cm-1": 323, "symmetry": "B2u (∥ b)", "relative_intensity": 0, "raman_active": false, "kinetic_energy": "O 83%", "motion": "bends MoO₄ groups"}, {"frequency_cm-1": 323, "symmetry": "Ag", "relative_intensity": null, "raman_active": true, "kinetic_energy": "O 93%", "motion": "bends MoO₄ groups"}, {"frequency_cm-1": 325, "symmetry": "Au", "relative_intensity": null, "raman_active": false, "kinetic_energy": "O 80%, Mo 18%", "motion": "bends MoO₄ groups"}, {"frequency_cm-1": 328, "symmetry": "B2g", "relative_intensity": null, "raman_active": true, "kinetic_energy": "O 86%", "motion": "bends MoO₄ groups"}, {"frequency_cm-1": 329, "symmetry": "Au", "relative_intensity": null, "raman_active": false, "kinetic_energy": "O 86%", "motion": "bends MoO₄ groups"}, {"frequency_cm-1": 330, "symmetry": "B2g", "relative_intensity": null, "raman_active": true, "kinetic_energy": "O 95%", "motion": "bends MoO₄ groups"}, {"frequency_cm-1": 331, "symmetry": "B3u (∥ a)", "relative_intensity": 0, "raman_active": false, "kinetic_energy": "O 84%", "motion": "bends MoO₄ groups"}, {"frequency_cm-1": 332, "symmetry": "Ag", "relative_intensity": null, "raman_active": true, "kinetic_energy": "O 78%, Mo 18%", "motion": "bends MoO₄ groups"}, {"frequency_cm-1": 332, "symmetry": "B3g", "relative_intensity": null, "raman_active": true, "kinetic_energy": "O 79%", "motion": "bends MoO₄ groups"}, {"frequency_cm-1": 333, "symmetry": "B1g", "relative_intensity": null, "raman_active": true, "kinetic_energy": "O 85%", "motion": "bends MoO₄ groups"}, {"frequency_cm-1": 336, "symmetry": "B2u (∥ b)", "relative_intensity": 0, "raman_active": false, "kinetic_energy": "O 83%", "motion": "bends MoO₄ groups"}, {"frequency_cm-1": 338, "symmetry": "B1u (∥ c)", "relative_intensity": 0, "raman_active": false, "kinetic_energy": "O 81%", "motion": "bends MoO₄ groups"}, {"frequency_cm-1": 343, "symmetry": "B3g", "relative_intensity": null, "raman_active": true, "kinetic_energy": "O 86%", "motion": "bends MoO₄ groups"}, {"frequency_cm-1": 345, "symmetry": "B3u (∥ a)", "relative_intensity": 0, "raman_active": false, "kinetic_energy": "O 78%, Mo 15%", "motion": "bends MoO₄ groups"}, {"frequency_cm-1": 345, "symmetry": "B1g", "relative_intensity": null, "raman_active": true, "kinetic_energy": "O 80%", "motion": "bends MoO₄ groups"}, {"frequency_cm-1": 346, "symmetry": "B2u (∥ b)", "relative_intensity": 2, "raman_active": false, "kinetic_energy": "O 89%", "motion": "bends MoO₄ groups"}, {"frequency_cm-1": 349, "symmetry": "Ag", "relative_intensity": null, "raman_active": true, "kinetic_energy": "O 87%", "motion": "bends MoO₄ groups"}, {"frequency_cm-1": 352, "symmetry": "Au", "relative_intensity": null, "raman_active": false, "kinetic_energy": "O 88%", "motion": "bends MoO₄ groups"}, {"frequency_cm-1": 353, "symmetry": "B2g", "relative_intensity": null, "raman_active": true, "kinetic_energy": "O 82%", "motion": "bends MoO₄ groups"}, {"frequency_cm-1": 356, "symmetry": "B2u (∥ b)", "relative_intensity": 0, "raman_active": false, "kinetic_energy": "O 87%", "motion": "bends MoO₄ groups"}, {"frequency_cm-1": 358, "symmetry": "Ag", "relative_intensity": null, "raman_active": true, "kinetic_energy": "O 87%", "motion": "bends MoO₄ groups"}, {"frequency_cm-1": 359, "symmetry": "B2g", "relative_intensity": null, "raman_active": true, "kinetic_energy": "O 92%", "motion": "bends MoO₄ groups"}, {"frequency_cm-1": 360, "symmetry": "B3g", "relative_intensity": null, "raman_active": true, "kinetic_energy": "O 84%", "motion": "bends MoO₄ groups"}, {"frequency_cm-1": 364, "symmetry": "Au", "relative_intensity": null, "raman_active": false, "kinetic_energy": "O 85%", "motion": "bends MoO₄ groups"}, {"frequency_cm-1": 367, "symmetry": "B1g", "relative_intensity": null, "raman_active": true, "kinetic_energy": "O 82%", "motion": "bends MoO₄ groups"}, {"frequency_cm-1": 380, "symmetry": "B3u (∥ a)", "relative_intensity": 2, "raman_active": false, "kinetic_energy": "O 75%, Mo 22%", "motion": "bends MoO₄ groups"}, {"frequency_cm-1": 382, "symmetry": "Ag", "relative_intensity": null, "raman_active": true, "kinetic_energy": "O 86%", "motion": "bends MoO₄ groups"}, {"frequency_cm-1": 385, "symmetry": "B1u (∥ c)", "relative_intensity": 1, "raman_active": false, "kinetic_energy": "O 74%, Mo 20%", "motion": "bends MoO₄ groups"}, {"frequency_cm-1": 391, "symmetry": "Au", "relative_intensity": null, "raman_active": false, "kinetic_energy": "O 82%", "motion": "bends MoO₄ groups"}, {"frequency_cm-1": 393, "symmetry": "B1g", "relative_intensity": null, "raman_active": true, "kinetic_energy": "O 77%, Mo 16%", "motion": "bends MoO₄ groups"}, {"frequency_cm-1": 395, "symmetry": "B2u (∥ b)", "relative_intensity": 0, "raman_active": false, "kinetic_energy": "O 82%", "motion": "bends MoO₄ groups"}, {"frequency_cm-1": 397, "symmetry": "B2g", "relative_intensity": null, "raman_active": true, "kinetic_energy": "O 76%, Mo 16%", "motion": "bends MoO₄ groups"}, {"frequency_cm-1": 400, "symmetry": "B3u (∥ a)", "relative_intensity": 3, "raman_active": false, "kinetic_energy": "O 78%, Mo 17%", "motion": "bends MoO₄ groups"}, {"frequency_cm-1": 401, "symmetry": "B1u (∥ c)", "relative_intensity": 0, "raman_active": false, "kinetic_energy": "O 80%, Mo 17%", "motion": "bends MoO₄ groups"}, {"frequency_cm-1": 403, "symmetry": "B3g", "relative_intensity": null, "raman_active": true, "kinetic_energy": "O 78%, Mo 15%", "motion": "bends MoO₄ groups"}, {"frequency_cm-1": 812, "symmetry": "B1u (∥ c)", "relative_intensity": 2, "raman_active": false, "kinetic_energy": "O 79%, Mo 21%", "motion": "stretches Mo–O antisymmetrically"}, {"frequency_cm-1": 814, "symmetry": "B3g", "relative_intensity": null, "raman_active": true, "kinetic_energy": "O 79%, Mo 21%", "motion": "stretches Mo–O antisymmetrically"}, {"frequency_cm-1": 814, "symmetry": "Ag", "relative_intensity": null, "raman_active": true, "kinetic_energy": "O 79%, Mo 21%", "motion": "stretches Mo–O antisymmetrically"}, {"frequency_cm-1": 816, "symmetry": "B3u (∥ a)", "relative_intensity": 0, "raman_active": false, "kinetic_energy": "O 79%, Mo 21%", "motion": "stretches Mo–O antisymmetrically"}, {"frequency_cm-1": 816, "symmetry": "B2g", "relative_intensity": null, "raman_active": true, "kinetic_energy": "O 79%, Mo 21%", "motion": "stretches Mo–O antisymmetrically"}, {"frequency_cm-1": 825, "symmetry": "B1g", "relative_intensity": null, "raman_active": true, "kinetic_energy": "O 79%, Mo 21%", "motion": "stretches Mo–O antisymmetrically"}, {"frequency_cm-1": 826, "symmetry": "B2u (∥ b)", "relative_intensity": 0, "raman_active": false, "kinetic_energy": "O 79%, Mo 21%", "motion": "stretches Mo–O antisymmetrically"}, {"frequency_cm-1": 827, "symmetry": "Au", "relative_intensity": null, "raman_active": false, "kinetic_energy": "O 79%, Mo 21%", "motion": "stretches Mo–O antisymmetrically"}, {"frequency_cm-1": 829, "symmetry": "B1u (∥ c)", "relative_intensity": 27, "raman_active": false, "kinetic_energy": "O 80%, Mo 20%", "motion": "stretches Mo–O antisymmetrically"}, {"frequency_cm-1": 829, "symmetry": "Ag", "relative_intensity": null, "raman_active": true, "kinetic_energy": "O 80%, Mo 20%", "motion": "stretches Mo–O antisymmetrically"}, {"frequency_cm-1": 837, "symmetry": "B1g", "relative_intensity": null, "raman_active": true, "kinetic_energy": "O 80%, Mo 20%", "motion": "stretches Mo–O antisymmetrically"}, {"frequency_cm-1": 855, "symmetry": "B3g", "relative_intensity": null, "raman_active": true, "kinetic_energy": "O 82%, Mo 18%", "motion": "stretches Mo–O antisymmetrically"}, {"frequency_cm-1": 856, "symmetry": "B2g", "relative_intensity": null, "raman_active": true, "kinetic_energy": "O 81%, Mo 19%", "motion": "stretches Mo–O antisymmetrically"}, {"frequency_cm-1": 862, "symmetry": "B3u (∥ a)", "relative_intensity": 35, "raman_active": false, "kinetic_energy": "O 81%, Mo 19%", "motion": "stretches Mo–O antisymmetrically"}, {"frequency_cm-1": 862, "symmetry": "B2u (∥ b)", "relative_intensity": 43, "raman_active": false, "kinetic_energy": "O 81%, Mo 19%", "motion": "stretches Mo–O antisymmetrically"}, {"frequency_cm-1": 864, "symmetry": "B1g", "relative_intensity": null, "raman_active": true, "kinetic_energy": "O 82%, Mo 18%", "motion": "stretches Mo–O antisymmetrically"}, {"frequency_cm-1": 867, "symmetry": "B1u (∥ c)", "relative_intensity": 0, "raman_active": false, "kinetic_energy": "O 82%, Mo 18%", "motion": "stretches Mo–O antisymmetrically"}, {"frequency_cm-1": 867, "symmetry": "B2u (∥ b)", "relative_intensity": 91, "raman_active": false, "kinetic_energy": "O 82%, Mo 18%", "motion": "stretches Mo–O antisymmetrically"}, {"frequency_cm-1": 869, "symmetry": "Au", "relative_intensity": null, "raman_active": false, "kinetic_energy": "O 82%, Mo 18%", "motion": "stretches Mo–O antisymmetrically"}, {"frequency_cm-1": 869, "symmetry": "Ag", "relative_intensity": null, "raman_active": true, "kinetic_energy": "O 82%, Mo 18%", "motion": "stretches Mo–O antisymmetrically"}, {"frequency_cm-1": 871, "symmetry": "B1u (∥ c)", "relative_intensity": 100, "raman_active": false, "kinetic_energy": "O 82%, Mo 18%", "motion": "stretches Mo–O antisymmetrically"}, {"frequency_cm-1": 873, "symmetry": "B2g", "relative_intensity": null, "raman_active": true, "kinetic_energy": "O 81%, Mo 19%", "motion": "stretches Mo–O antisymmetrically"}, {"frequency_cm-1": 873, "symmetry": "B3u (∥ a)", "relative_intensity": 5, "raman_active": false, "kinetic_energy": "O 82%, Mo 18%", "motion": "stretches Mo–O antisymmetrically"}, {"frequency_cm-1": 877, "symmetry": "B3g", "relative_intensity": null, "raman_active": true, "kinetic_energy": "O 82%, Mo 18%", "motion": "stretches Mo–O antisymmetrically"}, {"frequency_cm-1": 878, "symmetry": "B1g", "relative_intensity": null, "raman_active": true, "kinetic_energy": "O 81%, Mo 19%", "motion": "stretches Mo–O antisymmetrically"}, {"frequency_cm-1": 879, "symmetry": "B3u (∥ a)", "relative_intensity": 78, "raman_active": false, "kinetic_energy": "O 82%, Mo 18%", "motion": "stretches Mo–O antisymmetrically"}, {"frequency_cm-1": 882, "symmetry": "B3g", "relative_intensity": null, "raman_active": true, "kinetic_energy": "O 82%, Mo 18%", "motion": "stretches Mo–O antisymmetrically"}, {"frequency_cm-1": 884, "symmetry": "Au", "relative_intensity": null, "raman_active": false, "kinetic_energy": "O 82%, Mo 18%", "motion": "stretches Mo–O antisymmetrically"}, {"frequency_cm-1": 887, "symmetry": "Ag", "relative_intensity": null, "raman_active": true, "kinetic_energy": "O 82%, Mo 18%", "motion": "stretches Mo–O antisymmetrically"}, {"frequency_cm-1": 960, "symmetry": "B3g", "relative_intensity": null, "raman_active": true, "kinetic_energy": "O 93%", "motion": "stretches Mo–O"}, {"frequency_cm-1": 960, "symmetry": "B2g", "relative_intensity": null, "raman_active": true, "kinetic_energy": "O 87%", "motion": "stretches Mo–O antisymmetrically"}, {"frequency_cm-1": 963, "symmetry": "Au", "relative_intensity": null, "raman_active": false, "kinetic_energy": "O 95%", "motion": "stretches Mo–O"}, {"frequency_cm-1": 968, "symmetry": "B3u (∥ a)", "relative_intensity": 0, "raman_active": false, "kinetic_energy": "O 96%", "motion": "stretches Mo–O"}, {"frequency_cm-1": 975, "symmetry": "B2u (∥ b)", "relative_intensity": 0, "raman_active": false, "kinetic_energy": "O 98%", "motion": "stretches Mo–O"}, {"frequency_cm-1": 979, "symmetry": "B1g", "relative_intensity": null, "raman_active": true, "kinetic_energy": "O 99%", "motion": "stretches Mo–O symmetrically"}, {"frequency_cm-1": 981, "symmetry": "Ag", "relative_intensity": null, "raman_active": true, "kinetic_energy": "O 99%", "motion": "stretches Mo–O symmetrically"}, {"frequency_cm-1": 981, "symmetry": "B2u (∥ b)", "relative_intensity": 0, "raman_active": false, "kinetic_energy": "O 98%", "motion": "stretches Mo–O symmetrically"}, {"frequency_cm-1": 982, "symmetry": "Au", "relative_intensity": null, "raman_active": false, "kinetic_energy": "O 99%", "motion": "stretches Mo–O symmetrically"}, {"frequency_cm-1": 983, "symmetry": "B1u (∥ c)", "relative_intensity": 2, "raman_active": false, "kinetic_energy": "O 99%", "motion": "stretches Mo–O symmetrically"}, {"frequency_cm-1": 984, "symmetry": "B2g", "relative_intensity": null, "raman_active": true, "kinetic_energy": "O 99%", "motion": "stretches Mo–O symmetrically"}, {"frequency_cm-1": 990, "symmetry": "B3u (∥ a)", "relative_intensity": 5, "raman_active": false, "kinetic_energy": "O 89%", "motion": "stretches Mo–O"}, {"frequency_cm-1": 997, "symmetry": "B2g", "relative_intensity": null, "raman_active": true, "kinetic_energy": "O 97%", "motion": "stretches Mo–O"}, {"frequency_cm-1": 997, "symmetry": "Ag", "relative_intensity": null, "raman_active": true, "kinetic_energy": "O 100%", "motion": "stretches Mo–O symmetrically"}, {"frequency_cm-1": 1000, "symmetry": "B1g", "relative_intensity": null, "raman_active": true, "kinetic_energy": "O 86%", "motion": "stretches Mo–O antisymmetrically"}, {"frequency_cm-1": 1003, "symmetry": "B3g", "relative_intensity": null, "raman_active": true, "kinetic_energy": "O 91%", "motion": "stretches Mo–O"}, {"frequency_cm-1": 1005, "symmetry": "Au", "relative_intensity": null, "raman_active": false, "kinetic_energy": "O 89%", "motion": "stretches Mo–O"}, {"frequency_cm-1": 1007, "symmetry": "B2u (∥ b)", "relative_intensity": 0, "raman_active": false, "kinetic_energy": "O 88%", "motion": "stretches Mo–O antisymmetrically"}, {"frequency_cm-1": 1008, "symmetry": "B1u (∥ c)", "relative_intensity": 0, "raman_active": false, "kinetic_energy": "O 85%", "motion": "stretches Mo–O antisymmetrically"}]}, "ground_state": {"method": "r²SCAN", "program": "dft", "energy_above_hull_meV_per_atom": 0, "magnetic_order": "none"}, "notes_on_the_results": {"notes": ["The second strongest line, at 867 cm⁻¹, is 91% as strong as the strongest, so a small error could make them change places.", "The Born charges, as means over directions and each element's atoms, are 4.45 for In, 3.91 for Mo and −1.72 for O. A line's dipole needn't follow from the mean Born charges, since their principal values run from −4.10 to −0.66 for O.", "The lowest vibration at Γ, at 9i cm⁻¹, is too near zero to tell whether the crystal would distort."]}, "run_times": {"this_property": ["r²SCAN DFPT Γ-point phonons, permittivity and Born charges with their ground state (68 atoms, 8 k-points, further k-points of its own for the field's response): 5.7 min on 16 vCPUs (AMD EPYC)."]}}